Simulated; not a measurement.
{"formula": "PbNb2O6", "space_group": "R3", "property": "elastic stiffness", "method": {"name": "r²SCAN, from the stresses under small strains with the atoms relaxed, at 0 K", "program": "dft", "known_error": "In our tests of r²SCAN on semiconductors and insulators without moments, the bulk modulus was typically 6% from the measured one (167 crystals), and the shear modulus 4%, mostly too high (57)."}, "notes": ["The values leave out spin–orbit coupling.", "The remaining notes are on the crystal's structure and ground state.", "The crystal's structure is within 0.1 Å of space group R-3.", "In a wide-gap oxide of Ti, V, Nb, Ta, Mo or W, the gap in r²SCAN is typically 0 to 15% below the measured edge of absorption, by our tests."], "caution": "Some of these results are doubtful; see the notes after them.", "values": {"bulk_modulus_GPa": null, "shear_modulus_GPa": null, "young_modulus_GPa": null, "poisson_ratio": null, "elastically_stable": null, "elastic_constants_GPa": null, "density_g_per_cm3": 6.57}, "measured": ["Measured on PbNb2O6 (phase not stated): density 6.6 g/cm³ (298 K).", "Measured on PbNb2O6 (changbaiite, R3m): density 6.48 g/cm³."], "structure": {"cell": {"a": 10.515, "c": 11.62}, "sites": [["Pb", "3a", 0, 0, 0], ["Pb", "3a", 0, 0, 0.3177], ["Pb", "3a", 0, 0, 0.6392], ["Nb", "9b", 0.0043, 0.6526, 0.838], ["Nb", "9b", 0.0186, 0.3377, 0.1352], ["O", "9b", 0.0017, 0.2806, 0.3173], ["O", "9b", 0.0283, 0.5143, 0.4545], ["O", "9b", 0.0546, 0.669, 0.9892], ["O", "9b", 0.0951, 0.1908, 0.1304], ["O", "9b", 0.1808, 0.362, 0.5184], ["O", "9b", 0.1917, 0.0962, 0.5099]], "relaxed_in": "r²SCAN", "starting_structure": "a calculated one from the Materials Project"}, "ground_state": {"method": "r²SCAN", "program": "dft", "energy_above_hull_meV_per_atom": 0, "magnetic_order": "none"}, "notes_on_the_results": {"notes": ["A strain of about 1% moves atoms by up to 0.43 Å, too far for the stresses to be taken as linear in it, so there are no reliable elastic constants. The crystal is very soft along that motion, or unstable. Atoms of the site Pb2, counting that element's sites in the structure's order, move furthest, one of them roughly along [210], under the strain ε₁ = +1% (x along a and y in the plane of a and b).", "A linear fit to the stresses all the same gives, in GPa, C₁₁ = 146, C₁₂ = 67.2, C₁₃ = 9.8, C₃₃ = 121, C₄₄ = 40.7, C₁₄ = −1.1, C₁₅ = 3.8 (atoms relaxed under strains of about 1%, x along a and y in the plane of a and b). Hill's mean of those gives a bulk modulus of 63.4 GPa and a shear modulus of 44.4 GPa. These numbers may be far off, and don't count as results."]}, "run_times": {"this_property": ["r²SCAN relaxation in a fixed cell for the elastic constants, 4 runs (27 atoms, 54 k-points): from 66 s (8 steps) to 98 s (10 steps) on 16 vCPUs (AMD EPYC), summing to 5.4 min."]}}